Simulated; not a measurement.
{"formula": "Cs2PdI2Cl4", "space_group": "I4/mmm", "property": "Seebeck coefficient against doping and temperature", "of": {"carriers": "holes"}, "method": {"name": "Boltzmann equation at a constant relaxation time, on r²SCAN's bands with spin–orbit coupling and without rVV10", "program": "The DFT code and BoltzTraP2 26.3.1", "known_error": "In our tests on 18 doped crystals with gaps under 1 eV in r²SCAN, it missed 76 measured coefficients by 24 μV/K in the median, and nine in ten by under 100."}, "notes": ["BoltzTraP2 interpolated the bands from 251 k-points that symmetry leaves distinct, and misses further points near the edges by about 1 meV.", "Each mass is that of one parabolic band with as many holes and the same conductivity or Seebeck coefficient. Those are of the holes alone, and count the undoped crystal's own among them.", "While one sign of carrier conducts, the coefficient depends on how the relaxation time changes with energy, and not on its length. The second set of values has scattering in proportion to the density of states, which in doped crystals missed measurements by more, nearly always falling short, and sometimes had the wrong sign.", "Doping only moves the Fermi level in the static crystal's bands, which is crude at 10²¹ per cm³. Phonon drag and polarons are left out, and whether the crystal can be so doped or so heated isn't calculated.", "The remaining notes are on the crystal's structure and ground state.", "With spin–orbit coupling a gap in r²SCAN+rVV10 is usually too narrow, so it needn't be nearer the real one than the gap without."], "caution": "Some of these results are doubtful; see the notes after them.", "structure": {"cell": {"a": 8.082, "c": 8.817}, "sites": [["Cs", "4d", 0, 0.5, 0.25], ["Pd", "2a", 0, 0, 0], ["I", "4e", 0, 0, 0.3391], ["Cl", "8h", 0.2026, 0.2026, 0]], "relaxed_in": "r²SCAN+rVV10", "starting_structure": "a measured one from the Crystallography Open Database"}, "values": {"net_doping_per_cm3": [1e+18, 1e+19, 1e+20, 1e+21], "seebeck_coefficient_microvolt_per_K": {"300 K": [546, 351, 178, 68], "600 K": [428, 473, 285, 127], "900 K": [-398, 46, 339, 171]}, "seebeck_coefficient_with_scattering_by_density_of_states_microvolt_per_K": {"300 K": [464, 269, 97, 23], "600 K": [115, 373, 192, 67], "900 K": [-439, -242, 250, 138]}, "seebeck_coefficient_by_axis_microvolt_per_K": {"a": {"300 K": [534, 339, 165, 56], "600 K": [623, 450, 259, 92], "900 K": [247, 442, 305, 118]}, "c": {"300 K": [560, 364, 192, 78], "600 K": [298, 493, 307, 149], "900 K": [-453, -83, 360, 198]}}, "conductivity_over_relaxation_time_1e18_per_ohm_m_s": {"300 K": [0.019, 0.19, 1.8, 13], "600 K": [0.018, 0.15, 1.4, 11], "900 K": [0.32, 0.22, 1.2, 10]}, "conductivity_over_relaxation_time_by_axis_1e18_per_ohm_m_s": {"a": {"300 K": [0.015, 0.15, 1.3, 8.4], "600 K": [0.011, 0.1, 0.96, 6.6], "900 K": [0.037, 0.081, 0.68, 5.0]}, "c": {"300 K": [0.026, 0.26, 2.6, 23], "600 K": [0.032, 0.24, 2.3, 21], "900 K": [0.87, 0.5, 2.2, 20]}}, "undoped_seebeck_coefficient_microvolt_per_K": {"600 K": -567, "900 K": -424}, "undoped_seebeck_coefficient_with_scattering_by_density_of_states_microvolt_per_K": {"600 K": -597, "900 K": -440}, "undoped_seebeck_coefficient_by_axis_microvolt_per_K": {"a": {"600 K": 221, "900 K": 180}, "c": {"600 K": -642, "900 K": -467}}, "undoped_conductivity_over_relaxation_time_1e18_per_ohm_m_s": {"600 K": 0.02, "900 K": 0.36}, "undoped_conductivity_over_relaxation_time_by_axis_1e18_per_ohm_m_s": {"a": {"600 K": 0.0026, "900 K": 0.036}, "c": {"600 K": 0.055, "900 K": 1.0}}, "undoped_carriers_of_each_sign_per_cm3": {"600 K": 1.6e+17, "900 K": 3.1e+18}, "fermi_level_below_the_valence_band_top_eV": {"300 K": [-0.1, -0.03, 0.04, 0.17], "600 K": [-0.26, -0.15, -0.02, 0.14], "900 K": [-0.37, -0.28, -0.11, 0.1]}, "conductivity_mass_in_electron_masses": {"300 K": [1.5, 1.5, 1.6, 2.1], "600 K": [1.9, 1.9, 2.0, 2.5], "900 K": [2.4, 2.4, 2.4, 2.8]}, "seebeck_mass_in_electron_masses": {"300 K": [1.5, 1.5, 1.7, 2.3], "600 K": [2.0, 2.0, 2.1, 2.4], "900 K": [2.3, 2.3, 2.3, 2.5]}, "highest_power_factor_over_relaxation_time_1e10_W_per_m_K2_s": {"300 K": 7.5, "600 K": 19, "900 K": 29}, "doping_at_that_power_factor_per_cm3": {"300 K": 5e+20, "600 K": 7e+20, "900 K": 1e+21}, "seebeck_coefficient_at_that_power_factor_microvolt_per_K": {"300 K": 102, "600 K": 145, "900 K": 171}, "gap_of_these_bands_eV": 0.67}, "ground_state": {"method": "r²SCAN+rVV10", "program": "dft", "energy_above_hull_meV_per_atom": 0, "magnetic_order": "none"}, "notes_on_the_results": {"notes": ["The undoped crystal's own electrons and holes change the coefficient by 10 μV/K or more up to 10¹⁸ per cm³ at 600 K and up to 10¹⁹ at 900 K, and the second set's often at heavier doping and lower temperature too. Those values, of which some even have their sign reversed, hang on the gap, and on giving electrons and holes the same relaxation time. r²SCAN usually makes a gap too narrow. HSE06 gives these bands a gap of 1.30 eV.", "The bands have a gap of 0.67 eV, against a gap of 0.90 eV without spin–orbit coupling.", "Within 0.3 eV of their top, the valence bands have maxima at Γ (one valley), at Γ (one valley, 0.23 eV lower) and at the zone-boundary point k = (0, 0, 1) (one valley, 0.26 eV lower). Here k is in the reciprocal axes of the conventional cell. Valleys with a barrier of under 15 meV between them count as one.", "The undoped values hang on the gap, and the coefficient above all on the assumption that electrons and holes have the same relaxation time. At 300 K the gap is too wide for the sums to give them.", "The values without an axis are for grains of all orientations side by side. It can conduct under 5% as well in the plane of a and b as it does at best, so the coefficient there is of little use, and a few carriers of the other sign can set it.", "The highest power factor is sought among the dopings of 10¹⁷ to 10²¹ per cm³ that give the coefficient the carriers' own sign, and leave the Fermi level within 0.5 eV of the gap. At 900 K it is still rising at one of those limits.", "The remaining notes are on the crystal's structure and ground state.", "In our tests on compounds of Rh, Ir, Pd, Pt or Au with oxygen or a halogen, so narrow a gap in r²SCAN+rVV10 was typically 45 to 65% narrower than HSE06's, which may itself be too wide."]}, "run_times": {"this_property": ["r²SCAN single point, 2 runs (9 atoms): 7 s (32 k-points) and 9 s (5×5×5 k-mesh) on 4 vCPUs (AMD EPYC).", "r²SCAN single point with band energies, 2 runs (9 atoms, 5×5×5 k-mesh): 9 s (bands at 10 k-points) and 15 s (bands at 57 k-points) on 4 vCPUs (AMD EPYC).", "r²SCAN+SOC single point with band energies, 4 runs (9 atoms, 4×4×4 k-mesh): from 12 s (bands at 18 k-points) to 45 s (bands at 110 k-points) on 16 vCPUs (AMD EPYC), summing to 1.8 min.", "BoltzTraP2, band interpolation and Boltzmann transport (9 atoms, 8 bands, 251 irreducible k-points): 8 s on 4 vCPUs (AMD EPYC).", "BoltzTraP2, band interpolation and search for valleys (9 atoms, 8 bands, 251 irreducible k-points): 6 s on 4 vCPUs (AMD EPYC).", "Together these used 32 vCPU-minutes."]}}